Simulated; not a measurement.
{"formula": "Y2HfIr4Ge3", "space_group": "P-4m2", "property": "electric field gradients and quadrupole couplings", "method": {"name": "r²SCAN", "program": "dft", "known_error": "These runs use's own PAW data, which differ from the ground state's."}, "notes": ["The gradients are for atoms at rest. Vzz is the tensor's principal value of largest size. A coupling is the size of eQVzz/h, for the isotope's tabulated quadrupole moment Q (Stone, IAEA, INDC(NDS)-0833, 2021). A site's number counts its element's sites in the structure's order.", "Spin–orbit coupling is left out, which can move the gradients at and beside Hf and Ir. In our tests it moved some heavy elements' by next to nothing, and Bi's in Bi₂Se₃ by over half."], "caution": "Some of these results are doubtful; see the notes after them.", "structure": {"cell": {"a": 4.104, "c": 10.932}, "sites": [["Y", "2g", 0, 0.5, 0.2697], ["Hf", "1a", 0, 0, 0], ["Ir", "1c", 0.5, 0.5, 0.5], ["Ir", "1d", 0, 0, 0.5], ["Ir", "2g", 0, 0.5, 0.8497], ["Ge", "1b", 0.5, 0.5, 0], ["Ge", "2g", 0, 0.5, 0.6268]], "relaxed_in": "r²SCAN", "starting_structure": "a calculated one from the Alexandria database"}, "values": {"sites": {"Y": {"Vzz_1e21_V_per_m2": 2.49, "asymmetry": 0.11}, "Hf": {"Vzz_1e21_V_per_m2": 3.46, "asymmetry": 0.0, "isotope": "177Hf", "quadrupole_coupling_size_MHz": 282, "highest_NQR_line_MHz": 60.3}, "Ir1": {"Vzz_1e21_V_per_m2": 15.0, "asymmetry": 0.0, "Vzz_axis": "along c", "isotope": "191Ir", "quadrupole_coupling_size_MHz": 296, "highest_NQR_line_MHz": 148}, "Ir2": {"Vzz_1e21_V_per_m2": 13.1, "asymmetry": 0.0, "Vzz_axis": "along c", "isotope": "191Ir", "quadrupole_coupling_size_MHz": 258, "highest_NQR_line_MHz": 129}, "Ir3": {"Vzz_1e21_V_per_m2": 36.9, "asymmetry": 0.14, "Vzz_axis": "at right angles to c", "isotope": "191Ir", "quadrupole_coupling_size_MHz": 728, "highest_NQR_line_MHz": 365}, "Ge1": {"Vzz_1e21_V_per_m2": 4.53, "asymmetry": 0.0, "isotope": "73Ge", "quadrupole_coupling_size_MHz": 21.5, "highest_NQR_line_MHz": 3.58}, "Ge2": {"Vzz_1e21_V_per_m2": -6.12, "asymmetry": 0.15, "isotope": "73Ge", "quadrupole_coupling_size_MHz": 29.0, "highest_NQR_line_MHz": 4.82}}}, "ground_state": {"method": "r²SCAN", "program": "dft", "energy_above_hull_meV_per_atom": 54, "magnetic_order": "none"}, "notes_on_the_results": {"notes": ["By Löwdin's projections in the DFT code, Ir1's d orbitals hold 8.12 electrons, and dxy + dx²−y² − (dxz + dyz)/2 − dz² is −0.18, with z along the axis of Vzz; Ir2's d orbitals hold 8.09 electrons, and dxy + dx²−y² − (dxz + dyz)/2 − dz² is −0.10, with z along the axis of Vzz; Ir3's d orbitals hold 8.12 electrons, and dxy + dx²−y² − (dxz + dyz)/2 − dz² is −0.04, with z along the axis of Vzz. These counts move charge from anions to cations, so they compare only between sites with like neighbours, and to about 0.03 electron. A positive imbalance makes Vzz more positive, but uneven p orbitals, which aren't counted, often outweigh it.", "The gradient at Ir1, Ir2 and Ir3 is less sure than the known error says.", "At Y, Hf, Ge1 and Ge2, a coarser mesh of k-points may change the gradient by up to a quarter, or by 0.04 × 10²¹ V/m² where it is small."]}, "run_times": {"this_property": ["r²SCAN single point with electric field gradients (10 atoms, 2,250 k-points): 3.2 min on 4 vCPUs (Intel Xeon).", "r²SCAN single point with electric field gradients on a coarser k-mesh as a check (10 atoms, 968 k-points): 67 s on 4 vCPUs (Intel Xeon).", "r²SCAN single point (10 atoms, 486 k-points): 49 s on 4 vCPUs (Intel Xeon).", "Together these used 20 vCPU-minutes."]}}